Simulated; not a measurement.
{"material": "amorphous As₅S₈₅Se₁₀", "nominal_atomic_percent": {"As": 5.0, "S": 85.0, "Se": 10.0}, "how_its_cells_were_made": "A learned potential (a NEP) cooled 6 melts of about 100 atoms (starting temperature 1200 K) at 0.7 K/ps, under 0.3 GPa, and another, PET-MAD, annealed them. VASP, in r²SCAN+rVV10 without spin, then relaxed each glass's atoms and volume at 0 K. The melts were cooled under a load, which was chosen to bring six trial glasses near their measured densities. So fast a quench leaves more disorder than a real glass has, and the composition may really crystallise or unmix.", "cell": "Number 3 of 6. One cell's values scatter about the glass's.", "atoms_in_the_cell": {"As": 4, "S": 83, "Se": 10}, "structure": {"method": "A learned potential's quench, last relaxed in r²SCAN+rVV10 by our DFT code.", "cubic_cell_side_angstrom": 13.935, "positions_angstrom": {"As": [[2.21, 9.12, 6.67], [1.2, 1.04, 4.15], [5.69, 3.09, 13.85], [0.6, 10.39, 1.41]], "S": [[5.79, 10.24, 7.84], [3.35, 0.85, 7.26], [10.59, 6.34, 11.99], [3.54, 10.7, 13.62], [8.67, 9.44, 4.87], [13.78, 0.26, 5.86], [0.95, 3.21, 4.88], [5.89, 3.46, 9.78], [8.82, 0.21, 8.41], [13.71, 7.17, 1.48], [4.99, 8.41, 3.02], [9.34, 8.41, 8.27], [4.21, 4.2, 1.34], [13.45, 1.27, 2.66], [10.2, 8.99, 9.98], [6.11, 12.66, 12.16], [6.88, 6.2, 8.2], [8.78, 4.06, 13.43], [6.11, 13.06, 10.15], [2.81, 2.77, 7.56], [3.8, 11.93, 2.72], [3.2, 1.85, 10.93], [11.08, 3.96, 2.47], [5.08, 7.26, 4.85], [5.64, 7.26, 1.53], [1.09, 4.19, 10.65], [13.51, 4.96, 7.86], [0.3, 0.53, 0.9], [10.65, 9.32, 1.96], [2.51, 9.32, 0.78], [11.8, 3.59, 0.59], [7.84, 11.68, 12.74], [9.63, 4.45, 11.66], [12.96, 8.52, 11.84], [12.42, 3.3, 8.13], [11.79, 9.49, 3.54], [8.31, 1.36, 4.49], [2.0, 1.65, 0.51], [6.48, 2.34, 4.68], [12.01, 6.32, 7.3], [8.97, 2.13, 9.37], [2.8, 3.6, 5.65], [4.1, 6.1, 0.63], [11.65, 5.17, 5.6], [8.12, 0.86, 1.2], [7.08, 2.56, 1.65], [10.53, 9.03, 5.33], [1.19, 1.05, 10.55], [0.27, 8.91, 5.52], [0.44, 6.97, 4.86], [1.74, 11.33, 7.15], [0.04, 2.5, 11.34], [6.32, 5.46, 10.05], [11.39, 12.6, 2.1], [12.2, 13.85, 9.15], [6.89, 4.97, 13.37], [3.06, 10.37, 11.66], [3.58, 0.34, 0.38], [8.11, 5.89, 4.56], [9.95, 11.34, 1.53], [3.28, 7.19, 11.01], [0.27, 11.56, 13.41], [1.4, 7.86, 8.38], [9.4, 7.37, 13.18], [12.92, 12.45, 5.22], [8.93, 6.34, 8.15], [7.4, 2.31, 10.62], [4.27, 13.89, 2.29], [8.56, 6.13, 2.47], [6.09, 5.56, 4.46], [4.39, 8.92, 11.05], [8.11, 11.4, 5.67], [13.82, 3.97, 0.7], [11.03, 3.45, 6.41], [10.57, 6.0, 2.49], [7.22, 9.85, 13.46], [3.01, 6.74, 9.03], [6.21, 2.54, 6.7], [0.24, 5.87, 13.93], [0.94, 11.54, 9.03], [2.75, 3.64, 11.77], [5.5, 0.81, 7.46], [6.14, 11.05, 5.95]], "Se": [[12.67, 11.65, 9.14], [7.84, 13.65, 3.12], [4.71, 11.81, 8.95], [1.64, 11.79, 3.17], [1.5, 7.04, 2.95], [12.46, 8.62, 9.71], [7.58, 8.25, 12.02], [12.41, 10.42, 12.85], [10.79, 0.3, 7.49], [10.97, 13.0, 4.31]]}}, "density": {"method": "The volume that VASP's r²SCAN+rVV10 gave after the learned potential's quench.", "known_error": "It was about 4% under the measured density in 32 chalcogenide glasses and films.", "g_per_cm3": 2.3}, "thermal_conductivity": {"method": "Calculated by the harmonic theory of Allen and Feldman, in r²SCAN+rVV10 without spin, by our plane-wave PAW DFT code. That relaxed the cell's atoms again at its volume, to 0.003 eV/Å, and found its force constants by perturbation theory, at 300 eV and Γ. They were interpolated to 4×4×4 wavevectors, with the long-ranged forces of the Born charges. A mode's diffusivity sums its couplings to the others by the heat flux, and we gave that sum's delta function a Gaussian's standard deviation of 0.61 meV, which is four spacings of the lower half of the modes. The modes have Bose–Einstein statistics, and the structure is frozen at every temperature. Anharmonicity, the long free paths of sound waves, any electrons' heat and a film's interfaces are left out.", "known_error": "It usually reads low, and it failed its check on changes. For about 35 chalcogenide glasses and films at room temperature, it gave a median of about 0.75 of the measured value, and 0.6 to 1.15 for eight in ten. Most bulk selenides read about 0.7, as did Ge₂Sb₂Te₅, the best-measured film, while one laboratory's films and two Te-rich glasses mostly read high. It followed the changes among bulk Ge–Ga–Se glasses, but among like tellurides it did worse than assuming none. Other temperatures are unchecked, and many such glasses soften or crystallise below 600 K.", "cautions": ["Some of these results are doubtful; see the notes after them."], "at_300_k_w_per_m_k": 0.146, "along_x_y_and_z_at_300_k_w_per_m_k": [0.135, 0.158, 0.145], "by_temperature_w_per_m_k": {"100 K": 0.133, "150 K": 0.14, "200 K": 0.144, "250 K": 0.145, "300 K": 0.146, "400 K": 0.147, "500 K": 0.148, "600 K": 0.148}, "notes_on_the_results": {"cautions": ["In this cell, some interpolated modes away from Γ are imaginary, and are left out."]}}, "dielectric_response": {"method": "Perturbation theory in r²SCAN+rVV10 by our DFT code, on one shifted k-point, with the ions' part from the harmonic modes at Γ. One soft mode can dominate that part in a cell.", "known_error": "These weren't checked against measurements, and defect levels in a quenched cell's gap can inflate them. In 99 chalcogenide cells the electronic constant was a median 6% above that of a method in VASP, and the static one 9%.", "electronic_dielectric_constant": 4.84, "static_dielectric_constant": 5.34, "mean_born_charges_e": {"As": 1.48, "S": -0.09, "Se": 0.14}}, "run_times": ["r²SCAN+rVV10 relaxation, perturbation theory with a field and Allen–Feldman sums in our DFT code (97 atoms): 538 s on 16 vCPUs (AMD EPYC)."]}